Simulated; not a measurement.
{"formula": "Sr3Gd4O9", "space_group": "R3", "property": "dielectric response", "method": {"name": "r²SCAN finite displacements for the vibrations and the Born charges, by forces and Berry phases, and HSE06 perturbation theory for the electronic permittivity, at 0 K, in its magnetic order", "program": "dft", "known_error": "In our tests of this method on magnetic insulators in which HSE06 gave a value, most of them with a U, the electronic permittivity was typically 5% from the measured one (12 crystals, whose mean errors reached 10%), and the static one typically 7% (15, many measured at room temperature, whose mean errors reached 21%)."}, "notes": ["Perturbation theory here doesn't take r²SCAN with spin, so the electronic permittivity is HSE06's, on the same structure.", "The indices and the reflectance, at normal incidence, hold well below the gap and above the vibrations, and the polarisability is by Clausius and Mossotti's relation. A single permittivity is a mean over directions, and the single index and the reflectance follow from the mean electronic permittivity. The principal indices are listed lowest first, and the birefringence is their spread.", "Tensors have x along a and y in the plane of a and b, and a Born tensor is that of the atom at its site's listed position, with a row for each direction of the field. An element's sites are numbered in the structure's order.", "The listed frequencies are harmonic, at Γ and transverse, with each degenerate set given once. Stability away from Γ wasn't calculated.", "The static permittivity is for a cell that keeps its shape, so it leaves out any part from a piezoelectric strain.", "The remaining notes are on the crystal's structure and ground state.", "The gap in r²SCAN is typically 20 to 30% too narrow, by our tests.", "r²SCAN can choose the wrong magnetic order, or give one to a crystal that really has none."], "caution": "The crystal's structure or ground state is in some doubt; see the notes after the results.", "structure": {"cell": {"a": 6.008, "c": 25.688}, "sites": [["Sr", "3a", 0, 0, 0], ["Sr", "3a", 0, 0, 0.1771], ["Sr", "3a", 0, 0, 0.5693], ["Gd", "3a", 0, 0, 0.3076], ["Gd", "3a", 0, 0, 0.4333], ["Gd", "3a", 0, 0, 0.7433], ["Gd", "3a", 0, 0, 0.8717], ["O", "9b", 0.0201, 0.6239, 0.0361], ["O", "9b", 0.0665, 0.3369, 0.9226], ["O", "9b", 0.0713, 0.732, 0.4825]], "relaxed_in": "r²SCAN", "starting_structure": "a guess, made by putting other elements into a known structure and scaling its cell"}, "values": {"static_permittivity": 18.4, "electronic_permittivity": 3.56, "ionic_permittivity": 14.9, "refractive_index": 1.89, "principal_refractive_indices": [1.881, 1.881, 1.898], "birefringence": 0.017, "reflectance_below_the_gap": 0.094, "electronic_polarisability_Å3_per_formula_unit": 29.4, "static_permittivity_tensor": [[16.4, 0, 0], [0, 16.4, 0], [0, 0, 22.5]], "electronic_permittivity_tensor": [[3.54, 0, 0], [0, 3.54, 0], [0, 0, 3.6]], "born_charges_e": [{"site": "Sr1", "mean": 2.44, "tensor": [[2.52, 0.04, 0], [-0.04, 2.52, 0], [0, 0, 2.29]]}, {"site": "Sr2", "mean": 2.44, "tensor": [[2.6, -0.03, 0], [0.03, 2.6, 0], [0, 0, 2.12]]}, {"site": "Sr3", "mean": 2.48, "tensor": [[2.64, -0.03, 0], [0.03, 2.64, 0], [0, 0, 2.16]]}, {"site": "Gd1", "mean": 4.01, "tensor": [[3.67, -0.22, 0], [0.22, 3.67, 0], [0, 0, 4.7]]}, {"site": "Gd2", "mean": 3.55, "tensor": [[3.33, -0.11, 0], [0.11, 3.33, 0], [0, 0, 3.98]]}, {"site": "Gd3", "mean": 3.46, "tensor": [[3.53, 0.1, 0], [-0.1, 3.53, 0], [0, 0, 3.33]]}, {"site": "Gd4", "mean": 3.99, "tensor": [[3.86, 0.24, 0], [-0.24, 3.86, 0], [0, 0, 4.24]]}, {"site": "O1", "mean": -2.47, "tensor": [[-2.78, -0.51, 0.38], [-0.52, -2.11, 0.55], [0.27, 0.54, -2.51]]}, {"site": "O2", "mean": -2.54, "tensor": [[-2.03, -0.01, -0.13], [-0.01, -3.03, -0.73], [-0.13, -0.83, -2.55]]}, {"site": "O3", "mean": -2.46, "tensor": [[-2.74, 0.5, -0.44], [0.51, -2.08, 0.43], [-0.41, 0.48, -2.55]]}], "infrared_active_frequencies_cm-1": [73, 81, 88, 103, 123, 129, 134, 143, 165, 175, 183, 193, 194, 200, 215, 233, 243, 277, 309, 310, 334, 352, 369, 397, 400, 447, 462, 503, 585, 640], "permittivity_that_each_adds": [1.35, 0.71, 0.35, 0.12, 0.33, 0.25, 0.2, 2.02, 0.32, 0.49, 0.25, 0.02, 0.53, 0.34, 3.23, 0.02, 0.57, 0.0, 2.25, 0.0, 0.09, 0.12, 0.01, 0.14, 0.72, 0.23, 0.0, 0.22, 0.01, 0.0], "other_optical_frequencies_cm-1": [], "highest_polar_longitudinal_frequency_cm-1": 640}, "ground_state": {"method": "r²SCAN", "program": "dft", "energy_above_hull_meV_per_atom": 75, "magnetic_order": "ferrimagnetic", "kind_of_order_is_decided_in_this_method": false}, "notes_on_the_results": {"notes": ["Of the 14.9 that the ions add to the mean permittivity, 3.23 comes from the vibration at 215 cm⁻¹ (kinetic energy 71% O and 27% Gd), 2.25 from that at 309 cm⁻¹ (90% O) and 2.02 from that at 143 cm⁻¹ (56% Sr, 28% O and 16% Gd). The lowest vibration that adds 0.1 or more is at 73 cm⁻¹ (75% Sr and 20% Gd), and adds 1.35. The polar vibrations' mean frequency, weighted by what each adds and taken over inverse squares, is 142 cm⁻¹.", "The lowest optical vibration's kinetic energy is 75% Sr and 20% Gd, and the highest one's 98% O.", "For comparison, the crystal was relaxed again and calculated wholly in PBEsol. Its volume there is 2.2% smaller. That gives a mean electronic permittivity of 4.25 and a static one of 20.3, with the lowest vibration at 72 cm⁻¹. That relaxation, and any run in PBEsol with phonons or Berry phases, count in this record's times, but not in its values.", "The remaining notes are on the crystal's structure and ground state.", "The magnetic order is undecided, since the lowest states are too close to rank with confidence. Its opposed Gd moments are equal, as in an antiferromagnet, and it counts as ferrimagnetic only because no symmetry relates their sites."]}, "run_times": {"this_property": ["r²SCAN finite-difference Γ-point phonons with their ground state (16 atoms, 32 k-points, spin-polarised): 15 min on 16 vCPUs (AMD EPYC).", "r²SCAN single point with Berry-phase polarisation (16 atoms, 4×4×4 k-mesh, spin-polarised): 96 s on 4 vCPUs (AMD EPYC).", "r²SCAN single point with Berry-phase polarisation, 32 runs (16 atoms, 4×4×4 k-mesh, spin-polarised): 54 s to 2.3 min each on 16 vCPUs, summing to 39 min.", "HSE06 single point (16 atoms, 16 k-points, spin-polarised): 37 s on 16 vCPUs (AMD EPYC).", "HSE06 DFPT permittivity and Born charges with their ground state (16 atoms, 16 k-points, spin-polarised): 7.3 min on 32 vCPUs (AMD EPYC).", "PBEsol single point (16 atoms, 32 k-points, spin-polarised): 15 s on 4 vCPUs (AMD EPYC).", "PBEsol single point (16 atoms, 196 k-points, spin-polarised): 15 s on 16 vCPUs (AMD EPYC).", "PBEsol relaxation (16 atoms, 32 k-points, spin-polarised, 7 steps): 23 s on 4 vCPUs (AMD EPYC).", "PBEsol single point with band energies, 2 runs (16 atoms, 196 k-points, spin-polarised): 25 s (bands at 51 k-points) and 50 s (bands at 25 k-points) on 16 vCPUs.", "PBEsol DFPT Γ-point phonons, permittivity and Born charges with their ground state (16 atoms, 81 k-points, 200-point k-mesh for the field's response in a reduced basis, spin-polarised): 13 min on 16 vCPUs (AMD EPYC).", "Together these used 22 vCPU-hours."]}}